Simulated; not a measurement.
{"formula": "CaTiSi2O7", "space_group": "C2", "property": "second-order optical susceptibility", "method": {"name": "r²SCAN perturbation theory to third order, for the electrons at low frequency with the ions held", "program": "The DFT code, with our own scripts for the figures over directions", "known_error": "In our tests on 17 crystals with gaps over 1.5 eV in r²SCAN, a main entry was typically 15% from the one measured with infrared light and at worst 3 times it, in NaNO₂, and small entries were far rougher."}, "notes": ["The response has local fields but no excitons, and keeps r²SCAN's own gap, which is about 3.5 eV on its k-mesh, though a mesh can miss the band edges.", "d is half of χ⁽²⁾, in Voigt's notation with x along a, y along b and z normal to both. Symmetry, and Kleinman's at low frequency, gives the entries that aren't listed, and all change sign in the inverted crystal.", "A powder's d is Kurtz and Perry's root mean square over orientations, which ignores phase matching. The largest d is a size, without its sign.", "Miller's ratio is the powder's d over the cube of the mean linear susceptibility.", "The remaining notes are on the crystal's structure and ground state.", "In a wide-gap oxide of Ti, V, Nb, Ta, Mo or W, the gap in r²SCAN is typically 0 to 15% below the measured edge of absorption, by our tests."], "values": {"powder_d_pm_per_V": 3.69, "largest_d_with_pump_and_harmonic_polarised_alike_pm_per_V": 5.92, "light_polarised_for_that_d": "at θ = 50° from z and φ = 136° from x", "d_pm_per_V": {"d14": -3.81, "d22": -2.87, "d23": 2.24, "d16": 1.17}, "refractive_indices_for_light_polarised": {"at θ = 21° from z and φ = 180° from x": 1.879, "along b": 1.913, "at θ = 69° from z and φ = 0° from x": 1.925}, "miller_ratio_pm_per_V": 0.203}, "structure": {"cell": {"a": 6.72, "b": 8.293, "c": 4.595, "beta": 100.71}, "sites": [["Ca", "2a", 0, 0, 0], ["Ti", "2a", 0, 0.602, 0], ["Si", "4c", 0.2143, 0.2764, 0.4229], ["O", "2b", 0, 0.2046, 0.5], ["O", "4c", 0.1246, 0.7859, 0.2725], ["O", "4c", 0.1714, 0.4449, 0.2384], ["O", "4c", 0.2207, 0.6378, 0.7932]], "relaxed_in": "r²SCAN", "starting_structure": "a calculated one from the Alexandria database"}, "ground_state": {"method": "r²SCAN", "program": "dft", "energy_above_hull_meV_per_atom": 29, "magnetic_order": "none"}, "run_times": {"this_property": ["r²SCAN DFPT Raman tensors and χ⁽²⁾ with their ground state (11 atoms, 36 k-points, 80-point k-mesh for the density and further k-points of its own for the field's response): 55 s on 16 vCPUs (Intel Xeon)."]}}